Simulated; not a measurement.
{"formula": "BaSr2Cu", "space_group": "Pnna", "property": "relaxed structure and formation energy", "method": {"name": "r²SCAN", "program": "dft", "known_error": "On alloys and other crystals with few anions or none in our tests, it missed measured formation enthalpies by 0.05 eV per atom and volumes by 1.5% on average. Its competing phases and elements may have used any of our builds. Put on one zero, their energies agreed within 0.13 meV per atom in nine of ten, but about one magnetic run in fifty ended in another state."}, "notes": ["A learned potential took the relaxation's first steps, and DFT finished it. No distortion of lower symmetry was looked for, except any that an order of spins or orbitals brings, so the crystal may be unstable against one.", "The hull is built from a list of measured and predicted phases of these elements, in the same method. Most of those were relaxed by a learned potential and then loosely by DFT, which in a few left the potential's cell as it was.", "In our tests the cohesive energies of 22 transition metals missed by 0.4 eV per atom on average, and a compound carries its elements' errors in proportion.", "The states at the Fermi level are averaged over about 0.1 eV.", "The formation energy is relative to bcc Ba, fcc Sr (ferromagnetic in r²SCAN, unlike the real metal; the moments lower that metal by about 8 meV per Sr atom) and fcc Cu.", "Our list of phases has no other structure of this formula, so none was compared.", "r²SCAN can give a metal moments that are too large, or that the real one lacks, and can choose the wrong order."], "caution": "Some of these results are doubtful; see the notes after them.", "values": {"formation_energy_eV_per_atom": 0.034, "energy_above_hull_meV_per_atom": 79, "cohesive_energy_eV_per_atom": 2.35, "band_gap_eV": 0.0, "states_at_fermi_level_per_eV_per_atom": 0.96, "unenhanced_sommerfeld_coefficient_mJ_per_K2_per_mol_of_atoms": 2.26, "density_g_per_cm3": 3.27, "volume_Å3_per_atom": 47.81, "magnetic_order": "ferromagnetic", "kind_of_order_is_decided_in_this_method": false, "net_moment_μB_per_formula_unit": 0.16, "dimensions_of_bonding": 3, "is_polar": false, "nearest_neighbours_Å": {"Sr–Cu": 3.09, "Ba–Cu": 3.18}, "neighbours": {"Ba": "2 Cu at 3.18 Å (130° apart)", "Sr": "2 Cu at 3.09 and 3.11 Å (93° apart)", "Cu": "4 Sr (2 at 3.09 and 2 at 3.11 Å) and 2 Ba at 3.18 Å"}, "lowest_mixture_of_other_formulas": [{"formula": "SrCu", "space_group": "P6_3/mmc", "share_of_atoms": 0.5, "formation_energy_eV_per_atom": -0.076, "structure_is_from": "the Materials Project"}, {"formula": "Ba13Sr2", "space_group": "P-1", "share_of_atoms": 0.274, "formation_energy_eV_per_atom": -0.022, "structure_is_from": "Alexandria"}, {"formula": "BaSr17", "space_group": "C2/m", "share_of_atoms": 0.226, "formation_energy_eV_per_atom": -0.006, "structure_is_by_analogy": true}], "energy_above_that_mixture_meV_per_atom": 79}, "structure": {"cell": {"a": 7.792, "b": 7.287, "c": 13.47}, "sites": [["Ba", "4d", 0.0768, 0.25, 0.25], ["Sr", "8e", 0.0792, 0.2409, 0.5764], ["Cu", "4c", 0.25, 0, 0.4159]], "relaxed_in": "r²SCAN", "before_relaxation": {"source": "a calculated one from the Alexandria database", "space_group": "Pnna", "cell": {"a": 7.74, "b": 7.253, "c": 13.473}, "sites": [["Ba", "4d", 0.071, 0.25, 0.25], ["Sr", "8e", 0.0794, 0.2429, 0.577], ["Cu", "4c", 0.25, 0, 0.4156]]}}, "notes_on_the_results": {"notes": ["The magnetic order is undecided, since no order with opposed spins was tried."]}, "run_times": {"relaxation_and_ground_state": ["The learned potential PET-MAD, first guess at the structure, which DFT may not use (16 atoms): 13 s on 4 vCPUs (AMD EPYC).", "r²SCAN single point, 2 runs (16 atoms): 24 s (48 k-points, light settings) and 2.0 min (18 k-points, spin-polarised) on 4 vCPUs (Intel Xeon).", "r²SCAN single point, 2 runs (16 atoms, 48 k-points, spin-polarised, light settings): 40 to 66 s each on 16 vCPUs (Intel Xeon).", "r²SCAN relaxation, 3 runs (16 atoms): from 44 s (120 k-points, 3 steps) to 2.2 min (120 k-points, spin-polarised, 2 steps) on 16 vCPUs, summing to 3.8 min.", "r²SCAN single point with band energies (16 atoms, 120 k-points, bands at 87 k-points, spin-polarised): 3.0 min on 16 vCPUs (Intel Xeon).", "Together these used 2.5 vCPU-hours."]}}